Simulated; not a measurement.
{"formula": "RbCo2SnCl8", "space_group": "R-3", "property": "relaxed structure and formation energy", "method": {"name": "r²SCAN+U+rVV10 (U = 2.3 eV on Co)", "program": "dft", "known_error": "On oxides and halides with a U in our tests, it missed measured formation enthalpies by 0.03 eV per atom and volumes by 2% on average. Its competing phases and elements may have used any of our builds. Put on one zero, their energies agreed within 0.13 meV per atom in nine of ten, but about one magnetic run in fifty ended in another state."}, "notes": ["A learned potential took the relaxation's first steps, and DFT finished it. No distortion of lower symmetry was looked for, except any that an order of spins or orbitals brings, so the crystal may be unstable against one.", "The values with spin–orbit coupling rest on a further run, with no atom moved and the spins started along c. All the others leave it out.", "The hull is built from a list of measured and predicted phases of these elements, in the same method. Most of those were relaxed by a learned potential and then loosely by DFT, which in a few left the potential's cell as it was.", "The energies of the metals with a U, and of O₂, F₂ and Cl₂, each have a shift that is fitted to measured formation enthalpies.", "A label such as Cl1 counts that element's sites, in the structure's order.", "The formation energy is relative to bcc Rb, Co's fitted energy, grey Sn and Cl₂'s fitted energy.", "Our list of phases has no other structure of this formula, so none was compared.", "In our tests on five chlorides and bromides, the gap in r²SCAN with a U was up to 1.5 eV too narrow.", "r²SCAN+U+rVV10 can choose the wrong magnetic order, or give one to a crystal that really has none."], "caution": "Some of these results are doubtful; see the notes after them.", "structure": {"cell": {"a": 6.315, "c": 27.136}, "sites": [["Rb", "3a", 0, 0, 0], ["Co", "6c", 0, 0, 0.2496], ["Sn", "3b", 0, 0, 0.5], ["Cl", "6c", 0, 0, 0.3307], ["Cl", "18f", -0.0165, 0.3294, 0.4442]], "relaxed_in": "r²SCAN+U+rVV10 (U = 2.3 eV on Co)", "before_relaxation": {"source": "a calculated one from the Alexandria database", "space_group": "R-3", "cell": {"a": 6.551, "c": 28.863}, "sites": [["Rb", "3a", 0, 0, 0], ["Co", "6c", 0, 0, 0.2499], ["Sn", "3b", 0, 0, 0.5], ["Cl", "6c", 0, 0, 0.3253], ["Cl", "18f", 0.0043, 0.352, 0.4418]]}}, "values": {"formation_energy_eV_per_atom": -1.205, "energy_above_hull_meV_per_atom": 127, "band_gap_eV": 0.3, "gap_is_direct": false, "least_direct_gap_eV": 1.55, "density_g_per_cm3": 3.22, "volume_Å3_per_atom": 26.03, "magnetic_order": "ferromagnetic", "kind_of_order_is_decided_in_this_method": false, "net_moment_μB_per_formula_unit": 5.0, "formation_energy_with_spin_orbit_eV_per_atom": -1.203, "band_gap_with_spin_orbit_eV": 0.3, "dimensions_of_bonding": 3, "is_polar": false, "nearest_neighbours_Å": {"Co–Cl": 2.2, "Sn–Cl": 2.62, "Rb–Cl": 3.62}, "neighbours": {"Rb": "12 Cl (6 at 3.62 and 6 at 3.65 Å) [RbCl₁₂ cuboctahedron]", "Co": "4 Cl (1 at 2.20 and 3 at 2.29 Å) [CoCl₄ tetrahedron]", "Sn": "6 Cl at 2.62 Å [SnCl₆ octahedron]", "Cl1": "1 Co at 2.20 Å and 3 Rb at 3.65 Å", "Cl2": "1 Co at 2.29 Å, 1 Sn at 2.62 Å (Co–Cl–Sn 121°) and 1 Rb at 3.62 Å"}, "lowest_mixture_of_other_formulas": [{"formula": "CoCl2", "space_group": "R-3m", "share_of_atoms": 0.5, "formation_energy_eV_per_atom": -1.06, "structure_is_from": "the Materials Project"}, {"formula": "Rb2SnCl6", "space_group": "Fm-3m", "share_of_atoms": 0.375, "formation_energy_eV_per_atom": -1.759, "structure_is_from": "the Materials Project"}, {"formula": "SnCl2", "space_group": "Pnma", "share_of_atoms": 0.125, "formation_energy_eV_per_atom": -1.144, "structure_is_from": "the Materials Project"}], "energy_above_that_mixture_meV_per_atom": 127}, "notes_on_the_results": {"notes": ["Another state ties with parallel spins, which are shown by convention.", "Through its 4 Cl, Co shares corners with 3 Sn. Through its 6 Cl, Sn shares corners with 6 Co. That count leaves out Rb.", "The magnetic order is undecided, since the lowest states are too close to rank with confidence.", "Occupations of the d shells' natural orbitals, out of 1 for each spin, with U = 2.3 eV on Co: Co, majority 1.00 × 2, 0.99 × 3 and minority 0.99 × 2, 0.14, 0.11 × 2.", "The electrons with a U may settle in several states, and this is the lowest that a search found in this cell.", "The band gap runs from the top of the valence bands at a point near k = (0.66, −0.32, 0.46) in the minority spin to the bottom of the conduction bands at Γ in the other. The least direct gap within one spin lies at a point near k = (0.68, −0.34, 0.11). Here k is in the reciprocal axes of the conventional cell."]}, "run_times": {"relaxation_and_ground_state": ["The learned potential PET-OMat, first guess at the structure, which DFT may not use (12 atoms): 9 s on 4 vCPUs (AMD EPYC).", "r²SCAN+U+rVV10 single point, 10 runs (12 atoms, spin-polarised): from 9 s (25 k-points, light settings) to 27 s (49 k-points, light settings) on 4 vCPUs (Intel Xeon), summing to 3.0 min.", "r²SCAN+U+rVV10 single point, 10 runs (spin-polarised): from 7 s (24 atoms, 25 k-points, light settings) to 1.8 min (24 atoms, 100 k-points) on 16 vCPUs (Intel Xeon), summing to 4.5 min.", "r²SCAN+U+rVV10 search for the lowest filling of the orbitals, 2 runs (12 atoms, 16 k-points, spin-polarised, light settings): 33 to 72 s each on 4 vCPUs (Intel Xeon).", "r²SCAN+U+rVV10 relaxation, 2 runs (spin-polarised): 9 s (12 atoms, 64 k-points, 7 steps) and 62 s (24 atoms, 36 k-points, 5 steps) on 16 vCPUs.", "r²SCAN+U+rVV10 single point (12 atoms, 49 k-points, light settings): 32 s on 4 vCPUs (Intel Xeon).", "r²SCAN+U+rVV10 single point with band energies, 3 runs (12 atoms, spin-polarised): from 19 s (200 k-points, bands at 45 k-points) to 30 s (200 k-points, bands at 71 k-points) on 16 vCPUs (Intel Xeon), summing to 69 s.", "r²SCAN+U+rVV10+SOC single point with band energies (12 atoms, 49 k-points, bands at 17 k-points): 30 s on 16 vCPUs (Intel Xeon).", "Together these used 2.3 vCPU-hours."]}}